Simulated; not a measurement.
{"formula": "YRuSn", "space_group": "Pnma", "property": "relaxed structure and formation energy", "method": {"name": "r²SCAN", "program": "dft", "known_error": "On alloys and other crystals with few anions or none in our tests, it missed measured formation enthalpies by 0.05 eV per atom and volumes by 1.5% on average. Its competing phases and elements may have used any of our builds. Put on one zero, their energies agreed within 0.13 meV per atom in nine of ten, but about one magnetic run in fifty ended in another state."}, "notes": ["A learned potential took the relaxation's first steps, and DFT finished it. No distortion of lower symmetry was looked for, except any that an order of spins or orbitals brings, so the crystal may be unstable against one.", "The values with spin–orbit coupling rest on a further run, with no atom moved. All the others leave it out.", "The hull is built from a list of measured and predicted phases of these elements, in the same method. Most of those were relaxed by a learned potential and then loosely by DFT, which in a few left the potential's cell as it was.", "In our tests the cohesive energies of 22 transition metals missed by 0.4 eV per atom on average, and a compound carries its elements' errors in proportion.", "The states at the Fermi level are averaged over about 0.1 eV.", "The formation energy is relative to hcp Y (ferromagnetic in r²SCAN, unlike the real metal; the moments lower that metal by about 40 meV per Y atom), hcp Ru and grey Sn.", "r²SCAN puts grey tin, the reference for Sn, about 0.1 eV per atom too far below white tin, the metal (against the real difference in Mehl et al., arXiv:2010.07168). So a metal's formation energy can be about 0.1 eV too high for each Sn atom, as our fit to measured intermetallics also finds, with a wide scatter. That changes its energy above the hull only where elemental Sn is a competing phase."], "values": {"formation_energy_eV_per_atom": -0.562, "energy_above_hull_meV_per_atom": 62, "cohesive_energy_eV_per_atom": 5.12, "band_gap_eV": 0.0, "states_at_fermi_level_per_eV_per_atom": 0.61, "unenhanced_sommerfeld_coefficient_mJ_per_K2_per_mol_of_atoms": 1.45, "density_g_per_cm3": 8.1, "volume_Å3_per_atom": 21.08, "magnetic_order": "none", "formation_energy_with_spin_orbit_eV_per_atom": -0.561, "band_gap_with_spin_orbit_eV": 0.0, "states_at_fermi_level_with_spin_orbit_per_eV_per_atom": 0.62, "dimensions_of_bonding": 3, "is_polar": false, "nearest_neighbours_Å": {"Ru–Sn": 2.69, "Y–Ru": 2.91}, "neighbours": {"Y": "5 Ru (1 at 2.91, 2 at 3.10 and 2 at 3.16 Å), 6 Sn at 3.24 to 3.28 Å and 2 Y at 3.63 Å", "Ru": "4 Sn (1 at 2.69, 2 at 2.72 and 1 at 2.77 Å) and 5 Y (1 at 2.91, 2 at 3.10 and 2 at 3.16 Å)", "Sn": "4 Ru (1 at 2.69, 2 at 2.72 and 1 at 2.77 Å) and 6 Y at 3.24 to 3.28 Å"}, "shortest_distances_of_other_pairs_Å": {"Sn–Sn": 3.39}, "lowest_mixture_of_other_formulas": [{"formula": "Y2RuSn2", "space_group": "C2/m", "share_of_atoms": 0.833, "formation_energy_eV_per_atom": -0.7, "structure_is_from": "Alexandria"}, {"formula": "Ru", "share_of_atoms": 0.167}], "energy_above_that_mixture_meV_per_atom": 22}, "structure": {"cell": {"a": 6.963, "b": 4.518, "c": 8.042}, "sites": [["Y", "4c", 0.0235, 0.25, 0.1858], ["Ru", "4c", 0.2672, 0.25, 0.8914], ["Sn", "4c", 0.1621, 0.25, 0.5701]], "relaxed_in": "r²SCAN", "before_relaxation": {"source": "a calculated one from the Open Quantum Materials Database", "space_group": "Pnma", "cell": {"a": 6.988, "b": 4.54, "c": 8.09}, "sites": [["Y", "4c", 0.0229, 0.25, 0.1872], ["Ru", "4c", 0.2666, 0.25, 0.8934], ["Sn", "4c", 0.1643, 0.25, 0.5713]]}}, "notes_on_the_results": {"notes": ["The crystal lies 62 meV per atom above another structure of this formula, one from Alexandria in space group P4/nmm. That structure has a formation energy of −0.623 eV per atom and 22.8 Å³ per atom, and is listed with 6 atoms in its primitive cell. On its own mesh of k-points, that structure's gap is zero in r²SCAN.", "No lower state came from starting with parallel or opposed spins."]}, "run_times": {"relaxation_and_ground_state": ["The learned potential PET-MAD, first guess at the structure, which DFT may not use (12 atoms): 14 s on 4 vCPUs (Intel Xeon).", "r²SCAN single point, 8 runs (12 atoms): from 18 s (144 k-points, light settings) to 61 s (144 k-points, spin-polarised, light settings) on 4 vCPUs (Intel Xeon), summing to 5.0 min.", "r²SCAN single point, 4 runs: from 15 s (12 atoms, 144 k-points, spin-polarised, light settings) to 50 s (24 atoms, 72 k-points, spin-polarised, light settings) on 16 vCPUs (Intel Xeon), summing to 2.2 min.", "r²SCAN relaxation (12 atoms, 144 k-points, 5 steps): 17 s on 16 vCPUs (Intel Xeon).", "r²SCAN single point with band energies (12 atoms, 200 k-points, bands at 176 k-points): 20 s on 16 vCPUs (Intel Xeon).", "r²SCAN single point with density of states (12 atoms, 108 k-points, 864-point k-mesh for the density of states): 19 s on 16 vCPUs (Intel Xeon).", "r²SCAN+SOC single point with density of states (12 atoms, 108 k-points, 864-point k-mesh for the density of states): 42 s on 16 vCPUs (Intel Xeon).", "Together these used 82 vCPU-minutes."]}}